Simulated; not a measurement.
{"property": "binding energies and charge levels of a defect pair", "host": "diamond", "formula": "C", "space_group": "Fd-3m", "defect": "B on a site of C next to Be on a site of C", "symbol": "B_C–Be_C", "method": "The defects' values and the gaps are calculated by DFT, and not measured. The main ones are the hybrid HSE06's, with r²SCAN's beside them where those were obtained. The program is the DFT code, a plane-wave PAW code, at 420 eV, with one mean-value k-point in each supercell. In every functional the cell is held at r²SCAN's lattice, and the host's sites and the distances between them are r²SCAN's. At each charge r²SCAN relaxed many starts in the small cell (sites, bonds made or broken, spins and random moves), and the best of those in the main cell. HSE06 then relaxed the best few at the charges that might be stable, with further starts where a carrier might settle on one atom. In the main cell the lowest states' energies add r²SCAN's change from that k-point to a 2×2×2 mesh. Charged cells have Kumagai and Oba's correction (Phys. Rev. B 89, 195205), by our own code, with the static permittivity. Band edges are the perfect crystal's in the same functional, a hybrid's from a coarse mesh plus r²SCAN's change to a fine one, and they aren't shifted to the measured gap. As a check of the size, r²SCAN's lowest structures were relaxed again in the large cell. There is no spin–orbit coupling, dispersion term or vibrational energy. Each run's spin is collinear and fixed. Open shells with no net spin were tried only on dangling bonds in a covalent crystal, or where some moments had turned over by themselves. Holes on separate anions were mostly tried only with parallel spins, so their net spin is undecided.", "known_error": "Against 60 measured levels of pairs, most of them in Si and none a deep one in an oxide, this method's HSE06 missed by 0.09 eV on average and by at most 0.42, so close levels or spins may be in the wrong order, and 14 of the 60 came out metastable or at or beyond a band's edge. Against 18 measured binding energies HSE06 missed by 0.21 eV on average and by at most 0.74, nearly always binding too strongly. Other functionals' values weren't checked against measurements. Levels in wide-gap oxides and nitrides are probably less sure, since they move with the share of exact exchange. The large cell moved about 95% of r²SCAN's levels and bindings by 0.09 eV or less, though it tends to move a layered host's further. Searching 61 defects again, with three times the random moves, found a lower state in HSE06 for 5 of them, by 0.2 to 0.5 eV, and at 7 of 183 stable charges.", "definitions": "The two parts are nearest neighbours of their kinds of site, and an interstitial lies beside its partner or on an atom beside it. A binding energy is the separate parts' energy less the pair's, so it's positive where they attract. At a fixed charge the parts share it in the cheapest way that their counted states allow, which may leave a hole (h⁺) or an electron (e⁻) to the crystal. At a given Fermi level each has its own stable charge, and electrons come and go at that level. A neutral defect is the lowest of its neutral state and its charged ones with their carriers given to the crystal, at the band's edge or self-trapped. Each charge has the lowest sites, shape and spin that were found for it, so a level may join states on unlike sites. Levels are thermodynamic. Stable charges, structures and unlabelled values are HSE06's. A level at or just beyond an edge is of a localised state, and may lie inside the real gap, above all where HSE06's is too narrow. Another functional's values are for the same charges, from its own valence band, and may lie outside its own gap. They're left out where no such state was obtained in it, or its lowest isn't counted. A state isn't counted if a carrier has over 30% of its weight spread on the far half of the atoms, so shallow, hydrogen-like levels are missing, and such a donor or acceptor shows as charged across the gap. Nor is one in which the host breaks down at an extreme charge, by joining its anions with more holes than the parts bring or by further atoms leaving their sites, though most that have a milder charge's shape do count, as do most pairs with v_O at +2. Such states weren't searched in full. A state's energy is its cell's less the perfect cell's, with its electrons exchanged at the valence band's top and no reservoir for its atoms. Its nearest atoms are in Å from its middle. An atom's moment is the spin in its share of the cell, which can be a neighbour's dangling bond's. A small v is a vacancy.", "notes_with_values_in_HSE06_unless_they_name_another_method": ["Some of these results are doubtful; see the notes after them."], "band_gap_eV": {"HSE06": 5.3, "r2SCAN": 4.36}, "binding_energies": {"at_fixed_charge": [{"reaction": "B_C(-1) + Be_C(+1) → B_C–Be_C(0)", "binding_eV": {"HSE06": 2.02, "r2SCAN": 1.65, "r2SCAN_in_the_large_cell": 1.6}}, {"reaction": "B_C(-1) + Be_C(0) → B_C–Be_C(-1)", "binding_eV": {"HSE06": 1.42, "r2SCAN": 1.1, "r2SCAN_in_the_large_cell": 1.1}}, {"reaction": "B_C(-1) + Be_C(-1) → B_C–Be_C(-2)", "binding_eV": {"HSE06": -0.96, "r2SCAN": -1.04, "r2SCAN_in_the_large_cell": -1.06}}], "by_fermi_level_in_HSE06": [{"fermi_level": "the valence band's top", "reaction": "B_C(-1) + Be_C(+1) → B_C–Be_C(0)", "binding_eV": {"HSE06": 2.02}}, {"fermi_level": "mid-gap", "reaction": "B_C(-1) + Be_C(-2) → B_C–Be_C(-1) + 2 e⁻", "binding_eV": {"HSE06": -0.58}}, {"fermi_level": "the conduction band's bottom", "reaction": "B_C(-1) + Be_C(-2) → B_C–Be_C(-2) + e⁻", "binding_eV": {"HSE06": -4.03}}], "between_neutral_defects_in_HSE06": {"binding_eV": {"HSE06": 2.11}, "with_their_carriers_in_the_crystal": ["B_C(-1)"]}}, "stable_charges_in_HSE06": [0, -1, -2], "charge_transition_levels": [{"transition": "(0/-1)", "above_valence_band_eV": {"HSE06": 0.7, "r2SCAN": 0.42, "r2SCAN_in_the_large_cell": 0.45}, "below_conduction_band_in_HSE06_eV": 4.61}, {"transition": "(-1/-2)", "above_valence_band_eV": {"HSE06": 3.44, "r2SCAN": 2.87, "r2SCAN_in_the_large_cell": 2.89}, "below_conduction_band_in_HSE06_eV": 1.86}], "parts_alone": {"B_C": {"stable_charges_in_HSE06": [-1], "charge_transition_levels": []}, "Be_C": {"stable_charges_in_HSE06": [1, 0, -1, -2], "charge_transition_levels": [{"transition": "(+1/0)", "above_valence_band_eV": {"HSE06": 0.09, "r2SCAN": -0.14, "r2SCAN_in_the_large_cell": -0.05}, "below_conduction_band_in_HSE06_eV": 5.21}, {"transition": "(0/-1)", "above_valence_band_eV": {"HSE06": 1.07, "r2SCAN": 0.73, "r2SCAN_in_the_large_cell": 0.73}, "below_conduction_band_in_HSE06_eV": 4.23}, {"transition": "(-1/-2)", "above_valence_band_eV": {"HSE06": 2.24, "r2SCAN": 1.82, "r2SCAN_in_the_large_cell": 1.84}, "below_conduction_band_in_HSE06_eV": 3.07}]}}, "states": [{"method": "HSE06, with r²SCAN's change to the finer mesh in its energy", "charge": 1, "stable_for_fermi_levels_eV": null, "net_spin_μB": 2, "structure": "One B lies 0.30 Å from a 4-fold site of C, with 3 C at 1.53 Å and 1 Be at 1.97 Å. One Be lies on a 4-fold site of C, with 3 C at 1.65 to 1.69 Å and 1 B at 1.97 Å. Those two atoms are 1.97 Å apart. Its largest moments, in μB, are 0.30 on C, 0.22 on Be, 0.21 on C and 0.20 on C.", "energy_eV": {"HSE06": 258.715}, "of_which_Kumagai_Oba_correction_eV": 0.205}, {"method": "HSE06, with r²SCAN's change to the finer mesh in its energy", "charge": 0, "stable_for_fermi_levels_eV": [0.0, 0.7], "net_spin_μB": 1, "structure": "One Be lies on a 4-fold site of C, with 3 C at 1.59 to 1.69 Å and 1 B at 2.04 Å. One B lies on a 4-fold site of C, with 3 C at 1.53 Å and 1 Be at 2.04 Å. Those two atoms are 2.04 Å apart. Its largest moments, in μB, are 0.29 on C and 0.11 on Be.", "energy_eV": {"HSE06": 258.559}, "of_which_Kumagai_Oba_correction_eV": 0, "nearest_atoms": ["Be -0.61 0.58 0.58", "B 0.61 -0.58 -0.58", "C 1.37 0.51 -1.34", "C 1.37 -1.34 0.51", "C -0.48 -1.34 -1.34", "C -1.36 -0.55 1.42", "C -1.36 1.42 -0.55", "C 0.58 1.43 1.43"]}, {"method": "HSE06, with r²SCAN's change to the finer mesh in its energy", "charge": -1, "stable_for_fermi_levels_eV": [0.7, 3.44], "net_spin_μB": 0, "structure": "One Be lies on a 4-fold site of C, with 3 C at 1.60 Å and 1 B at 2.04 Å. One B lies on a 4-fold site of C, with 3 C at 1.54 Å and 1 Be at 2.04 Å. Those two atoms are 2.04 Å apart.", "energy_eV": {"HSE06": 259.254}, "of_which_Kumagai_Oba_correction_eV": 0.336, "nearest_atoms": ["Be -0.59 -0.59 -0.59", "B 0.59 0.59 0.59", "C 1.37 -0.48 1.37", "C -0.48 1.37 1.37", "C 1.37 1.37 -0.48", "C -1.36 0.58 -1.36", "C 0.58 -1.36 -1.36", "C -1.36 -1.36 0.58"]}, {"method": "HSE06, with r²SCAN's change to the finer mesh in its energy", "charge": -2, "stable_for_fermi_levels_eV": [3.44, 5.3], "net_spin_μB": 1, "structure": "One Be lies on a 4-fold site of C, with 3 C at 1.63 Å and 1 B at 1.80 Å. One B lies on a 4-fold site of C, with 3 C at 1.55 Å and 1 Be at 1.80 Å. Those two atoms are 1.80 Å apart. Its largest moments, in μB, are 0.45 on B and 0.24 on Be.", "energy_eV": {"HSE06": 262.699}, "of_which_Kumagai_Oba_correction_eV": 1.288, "nearest_atoms": ["Be -0.52 -0.52 -0.52", "B 0.52 0.52 0.52", "C 1.35 -0.49 1.35", "C 1.35 1.35 -0.49", "C -0.49 1.35 1.35", "C -1.41 -1.41 0.51", "C -1.41 0.51 -1.41", "C 0.51 -1.41 -1.41"]}, {"method": "HSE06, with r²SCAN's change to the finer mesh in its energy", "charge": -3, "stable_for_fermi_levels_eV": null, "net_spin_μB": 0, "structure": "One B lies on a 4-fold site of C, with 3 C at 1.55 Å and 1 Be at 1.69 Å. One Be lies on a 4-fold site of C, with 3 C at 1.64 Å and 1 B at 1.69 Å. Those two atoms are 1.69 Å apart.", "energy_eV": {"HSE06": 268.209}, "of_which_Kumagai_Oba_correction_eV": 2.874}], "search": {"charges_tried": [-5, -4, -3, -2, -1, 0, 1, 2, 3], "r2SCAN_relaxations_in_the_small_cell": 305, "r2SCAN_relaxations_in_the_main_cell": 14, "HSE06_relaxations": 8}, "host_crystal": {"lattice": "relaxed in r²SCAN", "primitive_cell_Å": ["0.0000 1.7800 -1.7800", "-1.7800 -1.7800 0.0000", "0.0000 1.7800 1.7800"], "atoms_Å": ["C -1.3350 0.4450 -1.3350", "C -0.4450 1.3350 1.3350"], "static_permittivity_in_r2SCAN_xx_yy_zz": [5.8, 5.8, 5.8], "supercells": {"small": {"atoms": 96, "nearest_image_Å": 8.7}, "main": {"atoms": 216, "nearest_image_Å": 10.7, "matrix": [[-3, 0, 3], [-3, 0, -3], [-3, -6, -3]], "k_point": [0.23, -0.23, -0.25]}, "large": {"atoms": 512, "nearest_image_Å": 14.2}}}, "notes_on_the_results": {"notes_with_values_in_HSE06_unless_they_name_another_method": ["B_C(0) has a state whose carrier is too diffuse for this cell (32% of it is on the far half of the atoms), which isn't counted. As the cell gives it, it would be stable by up to 0.30 eV, so a level near that band may be missing.", "Be_C(0) has another spin within 0.1 eV, so its spin is undecided."]}, "run_times": ["search of many r²SCAN relaxations, four at a time, in the small cell, 13 runs (96 atoms): 210 to 603 s each on 16 vCPUs (AMD EPYC).", "r²SCAN relaxation, in the main cell, 18 runs: 29 to 130 s each on 8 vCPUs (AMD EPYC, Intel Xeon).", "HSE06 band edges, in the primitive cell (2 atoms): 8 s on 32 vCPUs (AMD EPYC).", "r²SCAN band edges, in the primitive cell, 2 runs (2 atoms): 6 to 27 s each on 32 vCPUs (AMD EPYC).", "HSE06 relaxation, in the main cell, 9 runs: 4 to 10 s each on one H100.", "r²SCAN single point, in the main cell on 2×2×2 k-points, 17 runs: 36 to 95 s each on 16 vCPUs (AMD EPYC, Intel Xeon).", "r²SCAN single point, in the main cell, 6 runs: 29 to 63 s each on 8 vCPUs (AMD EPYC, Intel Xeon).", "r²SCAN relaxation, in the large cell: 44 s on 32 vCPUs (AMD EPYC).", "r²SCAN relaxation, in the large cell, 5 runs: 6 to 9 s each on one H100."]}